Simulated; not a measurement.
{"fragment": "CH2CNHCH", "formula": "C3H4N", "face": "Co(0001)", "about": "Part of a network of reactions for the thermal atomic layer deposition of Co on itself. The slab was cut from the crystal at rev-vdW-DF2's lattice (a = 2.478, c = 4.003 Å), and is 6.0 Å thick, with its lowest 50% of atoms held. It's a magnet in rev-vdW-DF2, with up to 1.7 μB on an atom, and the learned potentials that proposed its structures take no spin. In rev-vdW-DF2's tests of this slab with Cl, CO and an adatom, a finer k-mesh than the energies' moved an energy of adsorption by up to 0.02 eV (1.2%), a wider cell (where the site was the same) by 0.01 eV (0.7%), and more held layers by 0.02 eV (0.9%), where the percentages are of those energies' mean size. r²SCAN+rVV10 makes the clean slab a stronger magnet than rev-vdW-DF2 does (1.80 μB an atom against 1.67), and can stand apart on it: counted from CH₄ and H₂, it puts a C atom 0.67 eV higher, against at most 0.13 on the pure metals without spin.", "method": "Plane-wave PAW DFT. rev-vdW-DF2 made the structures and vibrations, from starts that learned potentials proposed, and r²SCAN+rVV10, optB88-vdW and RPBE are single points on those structures. optB88-vdW is close kin to rev-vdW-DF2, so their agreement shows little, and RPBE has no dispersion, so it binds large fragments too weakly. A star marks what is adsorbed. Each fragment is alone in its cell on a clean face, where a film that grows is crowded and rough. Energies are electronic, with no zero-point energy unless they say so. The slab is Co64, with its lowest 32 atoms held, in a cell of 0.85 nm² by 22.5 Å, with a dipole correction. Its k-mesh is 2×2 shifted for structures and 3×3 shifted for energies, which are extrapolated from a Gaussian smearing of 0.2 eV. Each energy had a search for lower electronic states. rev-vdW-DF2's also tested for a magnet, and the other methods have spin only where it found one. Free molecules and solids were relaxed in rev-vdW-DF2 too, in cells and meshes of their own, and each method has one cutoff for them and the slab. Atoms count as bonded within 1.22 times the sum of their covalent radii plus 0.1 Å, and hollows of different stacking aren't told apart. Wavenumbers are with the slab held still, so by the reduced mass the stretch of a bond to one of its atoms is too low, by up to about half where that atom is much the lighter.", "search": "The learned potential PET-MAD relaxed 112 starts, which were made by docking it at random sites. It then tried 64 changes to the lowest. Another learned potential relaxed 144 more starts. DFT relaxed 4 of the proposed structures.", "known_errors": ["Against 9 binding energies of H, O and small molecules on Ru, Rh and Ir, derived from measurements, the mean absolute error was 0.33 eV (29% of the mean size) in rev-vdW-DF2, 0.49 (43%) in r²SCAN+rVV10, 0.33 (29%) in optB88-vdW and 0.29 (25%) in RPBE. In rev-vdW-DF2, all of them were too strong. RPBE's error is mostly that of NH₃ and two alkanes, which it binds too weakly or not at all. In rev-vdW-DF2, 7 differences between them of over 0.2 eV (0.61 on average) were 25% off, and 100% had the right sign. So rev-vdW-DF2 missed our pass mark (0.2 eV and 25%, with differences under 50% off and 85% right in sign). Trends between faces are barely tested. No measured case had a halogen, a precursor or a large ligand, or was on Mo or a compound.", "A random 75 early fragments were searched again, about three times as hard and from another seed. In rev-vdW-DF2 that found a state over 0.1 eV lower (3% of a mean formation energy) in 6 of them, by at most 0.8 eV. The larger ones among them had had about 50 to 65 starts on PET-MAD, where later ones have 112."], "first_starts_that_became_something_else_on_PET-MAD": {"CH2CCHNH*": 2}, "formation_energy_eV": {"reaction": "3 CH4(g) + NH3(g) → CH2CNHCH* + 5.5 H2(g)", "rev-vdW-DF2": 3.61, "r²SCAN+rVV10": 4.18, "optB88-vdW": 3.71, "RPBE": 5.37, "range": "1.76 eV, 42% of their mean size (0.57 eV without RPBE)", "signs": "agree"}, "in_rev-vdW-DF2": {"bonded": "C to 3 Co (×2); N to 1 Co; C to 1 Co", "bonds_to_the_slab_Å": {"C1–Co(s)": [1.9, 2.07, 2.17], "N3–Co(s)": [2.12], "C5–Co(s)": [1.9, 2.18, 2.34], "C6–Co(s)": [2.08]}, "own_bonds_Å": {"C1–H2": 1.11, "C1–N3": 1.41, "N3–H4": 1.03, "N3–C5": 1.41, "C5–C6": 1.42, "C6–H7": 1.1, "C6–H8": 1.09}, "bader_charge_e": -0.74, "bader_charges_e": {"C1": -0.02, "H2": 0.04, "N3": -1.1, "H4": 0.39, "C5": 0.07, "C6": -0.17, "H7": 0.01, "H8": 0.03}, "work_function_eV": {"clean": 5.21, "with_it": 4.24}, "d_band_centre_of_the_bonded_atoms_when_clean_eV": -1.39, "moment_of_the_cell_μB": {"clean": 106.89, "with_it": 104.7}, "largest_move_of_a_slab_atom_Å": 0.1, "wavenumbers_cm-1": "125 171 196 284 300 375 420 493 583 621 645 708 837 878 1057 1078 1214 1228 1396 1419 2844 2952 3033 3307", "poses_and_their_eV_above_it_on_the_structures_mesh": [["C to 3 Co (×2); N to 1 Co; C to 1 Co", 0.0], ["C to 3 Co (×2); N to 1 Co; C to 1 Co", 0.28], ["C to 3 Co (×2); N to 1 Co; C to 1 Co", 0.3]], "structure_Å": "C1 0.00 0.00 1.46; H2 0.72 -0.54 2.12; N3 -0.33 1.24 2.04; H4 0.22 1.57 2.85; C5 -1.38 2.05 1.56; C6 -1.50 3.36 2.11; H7 -0.74 3.72 2.82; H8 -2.50 3.76 2.30; Co(s) 1.47 -0.69 0.03; Co(s) 0.29 1.47 0.03; Co(s) -1.05 -0.73 0.06; Co(s) -1.03 3.62 0.09; Co(s) -2.33 1.43 0.03"}, "run_times": ["a search for a fragment's poses with the learned potential PET-MAD (72 atoms): 484 s on 16 vCPUs (AMD EPYC).", "relaxations with a learned potential, and not DFT (72 atoms): 18 s on one shared H100.", "rev-vdW-DF2 relaxation of a slab, 5 runs (64 to 72 atoms): 82 to 613 s each on 16 vCPUs (AMD EPYC, Intel Xeon).", "rev-vdW-DF2 single point on a slab, with a search for lower electronic states, 3 runs (64 to 72 atoms): 138 to 294 s each on 16 vCPUs (AMD EPYC, Intel Xeon).", "r²SCAN+rVV10 single point on a slab, with a search for lower electronic states, 2 runs (64 to 72 atoms): 241 to 455 s each on 16 vCPUs (AMD EPYC).", "optB88-vdW single point on a slab, with a search for lower electronic states, 2 runs (64 to 72 atoms): 277 to 283 s each on 16 vCPUs (Intel Xeon).", "RPBE single point on a slab, with a search for lower electronic states, 2 runs (64 to 72 atoms): 124 to 174 s each on 16 vCPUs (AMD EPYC).", "rev-vdW-DF2 force constants of an adsorbate by finite differences in the DFT code, 2 runs (72 atoms): 399 to 468 s each on 16 vCPUs (AMD EPYC)."]}